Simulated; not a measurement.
{"formula": "Dy3Cu4Sn4", "space_group": "Immm", "property": "surface energy and work function", "of": {"face": "(0 0 1)", "terminations": ["Dy, with 2 Cu at 0.57 Å beneath it as cut", "DySn2, with Dy at 1.93 Å beneath it as cut"]}, "method": {"name": "r²SCAN on a slab", "program": "our DFT code", "known_error": "In our r²SCAN tests, work functions were 0.2 eV too low on average and up to 0.7 (37 faces of 16 crystals), and five elements' mean surface energies within 21% of measurement; compounds' are untested."}, "notes": ["The surface stress is rough: in our test on one face of a metal, it went from 0.8 to 1.9 N/m with the mesh and the thickness.", "The cut breaks 16.3 Dy–Sn (3.16 to 3.26 Å), 6.5 Cu–Sn (2.61 Å) and 3.3 Dy–Dy (3.85 Å) bonds per nm², for the two new faces together.", "The slab's two sides differ, so its energy and stress are their means, and any pair of numbers is in the order of the terminations.", "The slab is bare and stoichiometric. A learned potential (PET-OMat) chose its cut and starting positions, from which r²SCAN relaxed it, with its middle held. A reconstruction may have been missed, and no other thickness was tried.", "The values leave out spin–orbit coupling.", "The remaining notes are on the crystal's structure and ground state.", "Dy is calculated as trivalent, with its 4f electrons held in the core, so their moment and levels are left out. Its PAW file is pslibrary's, regenerated with an added f projector that was set by agreement with VASP.", "The ground state's values with spin–orbit coupling are our DFT code's without it, plus the changes that VASP finds in r²SCAN, since our DFT code can't add it with our PAW files that hold 4f electrons in the core."], "structure": {"cell": {"a": 4.441, "b": 6.912, "c": 14.623}, "sites": [["Dy", "2a", 0, 0, 0], ["Dy", "4j", 0.5, 0, 0.3682], ["Cu", "8l", 0, 0.3132, 0.3295], ["Sn", "4h", 0, 0.2026, 0.5], ["Sn", "4i", 0, 0, 0.2164]], "relaxed_in": "r²SCAN", "starting_structure": "a calculated one from the Materials Project", "slab": {"atoms": 22, "thickness_A": 14.6, "surface_cell": {"a": 4.44, "b": 6.91, "gamma": 90.0}}}, "values": {"mean_surface_energy_J_per_m2": 1.31, "work_function_eV": [2.96, 4.45], "mean_tensile_surface_stress_averaged_over_directions_N_per_m": 1.0, "outer_atoms_move_out_from_slab_middle_A": [{"Dy": -0.19}, {"Dy": -0.07, "Sn": 0.1}]}, "ground_state": {"method": "r²SCAN", "program": "our DFT code", "energy_above_hull_meV_per_atom": 0, "magnetic_order_without_4f_moments": "none"}, "run_times": {"this_property": ["The learned potential PET-OMat, first guess at the structure, which DFT may not use (11 atoms): 11 s on 4 vCPUs (AMD EPYC).", "The learned potential PET-OMat, screening and relaxations of candidate slabs, 3 runs (at most 112 atoms): from 61 s (1 face) to 7.3 min (13 faces) on 16 vCPUs, summing to 9.9 min.", "Our DFT code, r²SCAN relaxation in a fixed cell (22 atoms, 45 k-points, cell with vacuum, 6 steps): 2.0 min on 4 vCPUs (Intel Xeon 6975P-C).", "Our DFT code, r²SCAN single point, 6 runs: from 26 s (11 atoms, 960 k-points) to 70 s (55 atoms, 32 k-points, cell with vacuum) on 16 vCPUs (AMD EPYC), summing to 4.7 min.", "Our DFT code, r²SCAN relaxation in a fixed cell, 2 runs (cell with vacuum, 5 steps): 66 s (22 atoms, 54 k-points) and 1.9 min (55 atoms, 18 k-points) on 16 vCPUs (Intel Xeon).", "Together these used 4.9 vCPU-hours.", "These runs were for 3 cuts of its faces together."]}}